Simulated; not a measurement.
{"formula": "Y2RuAuAl4", "space_group": "Amm2", "property": "Bader charges", "method": {"name": "r²SCAN, with Bader's analysis of the density", "program": "our DFT code", "known_error": "In our tests on over 100 crystals, our DFT code's and VASP's mean charges of an element differed by 0.01 e in the median, and by about 0.3 e at most, in perchlorates, where our DFT code's match a calculation with all the electrons."}, "notes": ["Sites are numbered by element in the order of the structure's list, and are given only where an element's atoms differ by 0.05 e or more.", "A Bader charge is not an oxidation state: in a salt it's usually smaller, and in an alloy it also counts how the atoms share the space.", "Our own script averages the atoms' charges, and gives any maximum of the density on a bond between two like atoms of a non-metal or metalloid to those atoms.", "Electrons between the atoms, as in an electride, count as an atom's unless the density has a maximum there.", "The values leave out spin–orbit coupling."], "structure": {"cell": {"a": 7.098, "b": 4.21, "c": 10.355}, "sites": [["Y", "2a", 0, 0, 0], ["Y", "2b", 0.5, 0, 0.1343], ["Ru", "2a", 0, 0, 0.2775], ["Au", "2b", 0.5, 0, 0.8505], ["Al", "4c", 0.1885, 0, 0.7156], ["Al", "4c", 0.299, 0, 0.4151]], "relaxed_in": "r²SCAN", "starting_structure": "a calculated one from the Open Quantum Materials Database"}, "values": {"mean_charges_e": {"Y": 1.65, "Ru": -3.77, "Au": -3.37, "Al": 0.96}, "charges_of_unlike_sites_e": {"Al1": 1.0, "Al2": 0.92}, "mean_basin_volumes_Å3": {"Y": 16.0, "Ru": 34.5, "Au": 34.2, "Al": 13.5}}, "ground_state": {"method": "r²SCAN", "program": "our DFT code", "energy_above_hull_meV_per_atom": 83, "magnetic_order": "none"}, "run_times": {"this_property": ["Our DFT code, r²SCAN single point with Bader charges (8 atoms, 576 k-points): 35 s on 4 vCPUs (AMD EPYC)."]}}